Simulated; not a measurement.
{"formula": "BaZn2Si2O7", "space_group": "Cmcm", "property": "point defect", "of": {"defect": "N on O's site", "site": ["O", "8g", 0.1929, 0.9663, 0.25]}, "method": {"name": "HSE06 supercell at one k-point, with the atoms held where r²SCAN left them after a search in PBEsol, and corrected for its size", "program": "VASP 6.6.1, with our DFT code for the band gap and the permittivities, and pydefect 0.10.1 for the correction", "known_error": "Only two deep acceptors' levels were checked, which were 0.06 and 0.13 eV deeper than measured."}, "notes": ["Each charge's spin was chosen in PBEsol, at a k-point that splits degenerate levels, so a higher one may be the true one. Only the nearest neighbours are listed, so longer bonds may be left out.", "The remaining notes are on the crystal's structure and ground state.", "The gap in r²SCAN is typically 20 to 30% too narrow, by our tests."], "caution": "Some of these results are doubtful; see the notes after them.", "structure": {"cell": {"a": 12.96, "b": 7.838, "c": 6.625}, "sites": [["Ba", "4c", 0, 0.2335, 0.25], ["Zn", "8e", 0.2747, 0, 0], ["Si", "8g", 0.1187, 0.7962, 0.25], ["O", "4c", 0, 0.881, 0.25], ["O", "8g", 0.1929, 0.9663, 0.25], ["O", "16h", 0.1317, 0.3104, 0.5445]], "relaxed_in": "r²SCAN", "starting_structure": "a calculated one from the Materials Project"}, "values": {"host_band_gap_eV": 5.27, "stable_charges": [1, 0, -1], "transition_levels": [{"charges": "+1/0", "above_valence_band_eV": 0.39, "below_conduction_band_eV": 4.88}, {"charges": "0/-1", "above_valence_band_eV": 2.38, "below_conduction_band_eV": 2.89}]}, "ground_state": {"method": "r²SCAN", "program": "our DFT code", "energy_above_hull_meV_per_atom": 0, "magnetic_order": "none"}, "notes_on_the_results": {"notes": ["Charges from +1 to −1 were calculated, in a supercell of 72 atoms whose images lie 10.1 Å apart. There, at one mean-value k-point, away from Γ, VASP relaxed ten defect structures with PBEsol, and then, with r²SCAN, the best at each charge that the defect held. A relaxation stops, often at its first step in the second functional, once it is predicted to gain under 4 meV more in the first or 8 meV in the second, and that gain is counted. One that runs out of steps may have up to 50 meV left. The size correction (after Kumagai and Oba) uses a static permittivity of 8.1 to 10.4 by axis. Of three sites it is on the one that is lowest at a charge of −1, by 0.05 and 0.60 eV in PBEsol. Its other charges were started only there, and on another site its levels may differ.", "VASP then ran HSE06 on three of the defect's structures and on the perfect cell, with the atoms held. Those are the states that were stable in r²SCAN or might become so, and the hybrid hasn't tested any other charge. The valence-band top is the perfect cell's highest level, moved by r²SCAN's step from its k-point to the true top, and the gap of 5.3 eV is HSE06's by our DFT code.", "As the Fermi level rises through the gap, the defect's charge goes from +1 to 0, then −1. (+1/0) lies 0.39 eV above the valence-band top and 4.88 eV below the conduction-band bottom. (0/−1) lies 2.38 eV above the valence-band top and 2.89 eV below the conduction-band bottom.", "Counting from the valence-band top, the study from r²SCAN's energies, in the same gap, has (+1/0) at 0.85 eV; (0/−1) at 2.44 eV.", "At a charge of −1, it has 1 Si at 1.67 Å and 2 Zn at 1.91 Å, where O had 1 Si at 1.64 Å and 2 Zn at 1.98 Å. At a charge of 0, with one unpaired electron and 83% of the atoms' spin on one N, it has 1 Si at 1.74 Å and 2 Zn at 1.94 Å, where O had 1 Si at 1.64 Å and 2 Zn at 1.98 Å. At a charge of +1, with two unpaired electrons and 58% of the atoms' spin on one N, it has 1 Si at 1.76 Å and 2 Zn at 1.98 Å, where O had 1 Si at 1.64 Å and 2 Zn at 1.98 Å.", "At a charge of +1, HSE06 leaves a force of 0.9 eV/Å, net of any in the perfect cell, on an atom, so that state might gain up to some tenths of an eV by relaxing.", "HSE06 often makes so wide a gap too narrow, by a few tenths of an eV or, in the widest, by over 2 eV, so levels may lie further from one edge or both than is given, and one just inside the true gap may be missed.", "The remaining notes are on the crystal's structure and ground state.", "The crystal's relaxation began in space group Cmc2_1 with 24 atoms in the primitive cell, and ended within 0.03 Å of the higher symmetry of space group Cmcm."]}, "run_times": {"this_property": ["Our DFT code, r²SCAN single point (24 atoms, 36 k-points): 12 s on 4 vCPUs (AMD EPYC).", "Our DFT code, HSE06 single point with band energies (24 atoms, 3×3×3 k-mesh, bands at 1 k-point): 62 s on 16 vCPUs (AMD EPYC).", "Our DFT code, r²SCAN single point with band energies (24 atoms, 64 k-points, bands at 4 k-points): 19 s on 4 vCPUs (AMD EPYC).", "Our DFT code, r²SCAN DFPT Γ-point phonons, permittivity and Born charges with their ground state (24 atoms, 36 k-points, further k-points of its own for the field's response): 44 s on 16 vCPUs (AMD EPYC).", "pydefect, finite-size charge corrections, 11 runs: 2 to 3 s each on 4 vCPUs (AMD EPYC), summing to 29 s.", "Its runs, timed or not, include those on the perfect crystal, and the semilocal search for the defect's structures."]}}